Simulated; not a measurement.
{"formula": "K2Cd(SeO3)2", "space_group": "R-3m", "property": "dielectric response", "method": {"name": "r²SCAN perturbation theory, at 0 K", "program": "dft", "known_error": "In our tests against measurements, in r²SCAN, electronic permittivities of main-group and closed-shell compounds were typically 4% too high (65 crystals), and static ones under 20 were 4% off (85, mostly measured at room temperature)."}, "notes": ["The indices and the reflectance, at normal incidence, hold well below the gap and above the vibrations, and the polarisability is by Clausius and Mossotti's relation. A single permittivity is a mean over directions, and the single index and the reflectance follow from the mean electronic permittivity. The principal indices are listed lowest first, and the birefringence is their spread.", "Tensors have x along a and y in the plane of a and b, and a Born tensor is that of the atom at its site's listed position, with a row for each direction of the field.", "The listed frequencies are harmonic, at Γ and transverse, with each degenerate set given once. Stability away from Γ wasn't calculated.", "The remaining notes are on the crystal's structure and ground state.", "The gap in r²SCAN is typically 20 to 30% too narrow, by our tests."], "caution": "Some of these results are doubtful; see the notes after them.", "structure": {"cell": {"a": 5.699, "c": 18.914}, "sites": [["K", "6c", 0, 0, 0.196], ["Cd", "3a", 0, 0, 0], ["Se", "6c", 0, 0, 0.3762], ["O", "18h", 0.1561, 0.8439, 0.5861]], "relaxed_in": "r²SCAN", "starting_structure": "a measured one from the Crystallography Open Database"}, "values": {"static_permittivity": 8.62, "electronic_permittivity": 3.01, "ionic_permittivity": 5.61, "refractive_index": 1.74, "principal_refractive_indices": [1.612, 1.795, 1.795], "birefringence": 0.183, "reflectance_below_the_gap": 0.072, "electronic_polarisability_Å3_per_formula_unit": 17.0, "static_permittivity_tensor": [[10.4, 0, 0], [0, 10.4, 0], [0, 0, 5.01]], "electronic_permittivity_tensor": [[3.22, 0, 0], [0, 3.22, 0], [0, 0, 2.6]], "born_charges_e": [{"site": "K", "mean": 1.27, "tensor": [[1.22, 0, 0], [0, 1.22, 0], [0, 0, 1.38]]}, {"site": "Cd", "mean": 2.51, "tensor": [[2.85, 0, 0], [0, 2.85, 0], [0, 0, 1.83]]}, {"site": "Se", "mean": 2.31, "tensor": [[2.97, 0, 0], [0, 2.97, 0], [0, 0, 1.0]]}, {"site": "O", "mean": -1.61, "tensor": [[-2.28, 0.71, 0.48], [0.71, -1.46, -0.28], [0.03, -0.02, -1.1]]}], "infrared_active_frequencies_cm-1": [82, 132, 154, 159, 221, 369, 460, 730, 813], "permittivity_that_each_adds": [1.75, 1.4, 0.04, 0.6, 1.14, 0.0, 0.14, 0.52, 0.02], "other_optical_frequencies_cm-1": [13, 71, 91, 120, 123, 156, 187, 344, 493, 718, 820], "highest_polar_longitudinal_frequency_cm-1": 822}, "ground_state": {"method": "r²SCAN", "program": "dft", "energy_above_hull_meV_per_atom": 0, "magnetic_order": "none"}, "notes_on_the_results": {"notes": ["Of the 5.61 that the ions add to the mean permittivity, 1.75 comes from the vibration at 82 cm⁻¹ (kinetic energy 77% K and 16% Cd), 1.40 from that at 132 cm⁻¹ (48% Cd, 29% Se and 19% O) and 1.14 from that at 221 cm⁻¹ (86% O). The polar vibrations' mean frequency, weighted by what each adds and taken over inverse squares, is 120 cm⁻¹.", "The lowest optical vibration's kinetic energy is 100% O, and the highest one's 90% O and 10% Se.", "The lowest frequency is too near zero to tell whether the crystal would distort, since for such a vibration a real one under 20 cm⁻¹ can't be told from an imaginary one.", "The structure's symmetry forbids piezoelectricity."]}, "run_times": {"this_property": ["r²SCAN DFPT Γ-point phonons, permittivity and Born charges with their ground state (11 atoms, 4×4×4 k-mesh, further k-points of its own for the field's response): 27 s on 16 vCPUs (Intel Xeon)."]}}